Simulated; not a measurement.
{"formula": "La2Ni3", "space_group": "Cmce", "property": "electron–phonon coupling and superconductivity", "method": {"name": "An attempt at harmonic phonons and their coupling to the electrons by linear response in r²SCAN, without spin–orbit coupling", "program": "dft", "known_error": "In our tests, several metals that have been made had an imaginary phonon in PBEsol, and of the 48 that didn't, three had one in r²SCAN."}, "structure": {"cell": {"a": 4.96, "b": 9.621, "c": 7.943}, "sites": [["La", "8f", 0, 0.1539, 0.4052], ["Ni", "4a", 0, 0, 0], ["Ni", "8e", 0.25, 0.4113, 0.25]], "relaxed_in": "r²SCAN", "starting_structure": "a measured one from the Crystallography Open Database"}, "values": {"electron_phonon_coupling_lambda": null, "superconducting_temperature_K": null}, "ground_state": {"method": "r²SCAN", "program": "dft", "energy_above_hull_meV_per_atom": 3, "magnetic_order": "none"}, "notes_on_the_results": {"notes": ["No value is given. In r²SCAN it has an imaginary harmonic phonon, of 1.2i meV at q = (0, 0.67, 0) in the reciprocal axes of the cell that is given, which is small enough to be an error of the meshes or the functional. In that phonon, La has 59% of the atoms' mean square displacement and Ni 41%. That displacement is 100% along a. Of the mean square motion between La and its nearest neighbours (Ni), 31% is along the bonds and the rest across them. The interpolated phonons have a larger imaginary one, of 1.4i meV at q = (0, 0.5, 0) in the reciprocal axes of the cell that is given, which may be a real instability or the interpolation's fault. There were 2 runs, in which the phonons' mesh, the k-points and the Fermi surface's mesh stood for supercells of the following widths. At 12, 37 and 100 Å, some phonons came out imaginary between the calculated wavevectors. At 15, 30 and 119 Å, a calculated phonon was imaginary, at 1.2i meV. No larger mesh was tried, by our limits on a calculation's memory and time."]}, "run_times": {"this_property": ["r²SCAN single point, 2 runs (10 atoms): 9 s (75 k-points) and 32 s (480 k-points) on 4 vCPUs (Intel Xeon).", "r²SCAN relaxation (10 atoms, 240 k-points, 2 steps): 39 s on 4 vCPUs (Intel Xeon Platinum 8488C).", "r²SCAN DFPT electron–phonon coupling with its ground state, Boltzmann resistivity and Eliashberg equations, stopped early after an imaginary phonon, 2 runs (10 atoms): 1.8 h (144 k-points, 18-point q-mesh) and 2.5 h (324 k-points, 12-point q-mesh) on 60 vCPUs (AMD EPYC).", "Together these used 256 vCPU-hours."]}}